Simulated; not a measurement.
{"formula": "Ni2HfGe", "space_group": "Cmcm", "property": "optical response and colour of a metal", "method": {"name": "r²SCAN", "program": "dft", "known_error": "In our tests on 21 metals, its reflectance near 633 nm missed the measured one by 4 percentage points in the median, but by 19 to 28 in copper, TiN and AuAl₂, and in an earlier test by 38 in VN."}, "notes": ["The spectrum is that of independent particles, without local fields or spin–orbit coupling. The free electrons' damping isn't calculated, but taken as 0.1 eV. The transitions between bands are smeared by 0.1 eV, and their lifetimes, which would smooth peaks and dips, are left out.", "A reflectance is a flat surface's at normal incidence, and the colour is that of its mirror reflection in daylight. They and ε are means over polarisations. The film is free-standing and has that mean ε, and the sunlight is AM1.5G. The sphere is far smaller than the wavelength, and a value for a range is a mean over photon energy.", "The lowest plasmon is taken as the first energy at which ε₁ rises through zero with an ε₂ under 2, or under 5 if that zero is sharp. The strongest peak of energy loss can lie far higher. Over 8 eV ε₁ often grazes zero, so the plasmon can be many eV wide, and another zero could have counted. Its energy hasn't been tested against measurement."], "values": {"unscreened_plasma_energy_of_free_electrons_eV": 3.96, "least_unscreened_plasma_energy_over_polarisations_eV": 2.61, "polarisation_of_plasmon_and_onset": "along a", "lowest_plasmon_eV": 18.33, "interband_onset_eV": null, "reflectance_percent": {"450 nm": 51, "550 nm": 54, "633 nm": 52, "650 nm": 53}, "permittivity_at_633_nm": {"ε1": 3.8, "ε2": 22}, "interband_ε2": {"0.5 eV": 32, "0.75 eV": 19, "1 eV": 20, "1.25 eV": 26, "1.5 eV": 30, "2 eV": 22, "3 eV": 14, "5 eV": 8.5}, "colour_CIELAB": {"L*": 78, "a*": -1, "b*": 2, "C*": 2}, "sunlight_absorbed_by_an_opaque_piece_percent": 45, "daylight_through_a_10_nm_film_percent": 21, "width_of_hyperbolic_range_eV": 0.0, "absorption_of_a_small_sphere_in_water_um2_per_um3": {"400 to 700 nm": 14, "700 to 1350 nm": 4.4}, "mean_interband_ε2_from_800_to_2500_nm": 24}, "structure": {"cell": {"a": 3.625, "b": 9.54, "c": 6.476}, "sites": [["Ni", "8f", 0, 0.1292, 0.0551], ["Hf", "4c", 0, 0.4434, 0.25], ["Ge", "4c", 0, 0.7272, 0.25]], "relaxed_in": "r²SCAN", "starting_structure": "a calculated one from the Alexandria database"}, "ground_state": {"method": "r²SCAN", "program": "dft", "energy_above_hull_meV_per_atom": 69, "magnetic_order": "none"}, "notes_on_the_results": {"notes": ["The free electrons' plasma energy is 3.96 eV (5.2 along a, 2.6 along b and 3.7 along c). The plasmon is given for light polarised along a, where the crystal conducts best. That polarisation's ε₁ first rises through zero at 1.13 eV, but with an ε₂ of 20 that is too damped to count as a plasmon. The lowest zero that is sharp, or has little loss, is the plasmon at 18.33 eV.", "Up to 8 eV, the mean ε₂ of the transitions between bands has a local peak of 31 at 1.4 eV. For light polarised along a, the ε₂ of the transitions between bands is already over 1 at 0.3 eV, the lowest energy that is looked at, so no onset is given. A clear window, in which it stays under 1 just above the plasmon, is looked for only where the plasmon lies under 5 eV.", "At 633 nm, by axis, ε is 2.0 + 21i along a, 5.4 + 30i along b and 4.1 + 16i along c. Depending on the polarisation, it reflects 53% along a, 58% along b and 46% along c, a contrast of 12 points.", "The absorption of a small sphere of it in water has no strong, clear peak between 0.5 and 5 eV, but rises to 57 μm² per μm³ by 5 eV. The sphere's plasmon needs ε₁ near −3.5 and a small ε₂.", "From 2.16 eV to 5.96 eV, ε₁ is negative for one polarisation and positive for another, and that is the widest of several such stretches. But to count as hyperbolic it has to be larger in size than ε₂ in both, and no such range is 0.05 eV wide. Within that stretch it comes nearest at 2.68 eV, where ε is 3.8 + 16i along a, −3.8 + 15i along b and 2.1 + 19i along c."]}, "run_times": {"this_property": ["r²SCAN single point with independent-particle optics (8 atoms, 540 k-points, 270-point k-mesh for the optics, 144 bands, k·p interpolation between the k-points): 1.8 min on 4 vCPUs (AMD EPYC)."]}}